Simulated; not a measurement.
{"formula": "B17H17S2", "space_group": "P-1", "property": "relaxed structure and formation energy", "method": {"name": "r²SCAN+rVV10", "program": "dft", "known_error": "On molecular and organic crystals with hydrogen in our tests, none with a Hubbard U, it put 14 formation energies 0.1 eV per atom below their measured enthalpies, and made volumes 5% too small, on average. Its competing phases and elements may have used any of our builds. Put on one zero, their energies agreed within 0.13 meV per atom in nine of ten, but about one magnetic run in fifty ended in another state."}, "notes": ["The hull is built from a list of measured and predicted phases of these elements, in the same method. Most of those were relaxed by a learned potential and then loosely by DFT, which in a few left the potential's cell as it was.", "The formation energy leaves out zero-point energy, which matters with so much hydrogen.", "The cohesive energy is relative to free atoms, and not to free molecules.", "A label such as B1 counts that element's sites, in the structure's order.", "Our list of phases has no other structure of this formula, so none was compared.", "In a crystal of molecules, the gap in r²SCAN+rVV10 was typically 35 to 45% narrower than by G₀W₀ in our tests."], "values": {"formation_energy_eV_per_atom": -0.113, "energy_above_hull_meV_per_atom": 43, "cohesive_energy_eV_per_atom": 4.36, "band_gap_eV": 3.25, "gap_is_direct": true, "least_direct_gap_eV": 3.25, "density_g_per_cm3": 1.29, "volume_Å3_per_atom": 9.48, "magnetic_order": "none", "dimensions_of_bonding": 0, "is_polar": false, "nearest_neighbours_Å": {"B–H": 1.18, "B–B": 1.71, "B–S": 1.86}, "neighbours": {"B1 and B9": "2 H at 1.18 to 1.29 Å (104 to 112° apart) and 4 B at 1.74 to 1.89 Å", "B2, B6, B7, B8, B11, B15 and B17": "1 H at 1.19 Å and 5 B at 1.71 to 1.85 Å", "B3 and B14": "2 H (1 at 1.18 to 1.19 and 1 at 1.35 to 1.43 Å) (107 to 110° apart), 3 B at 1.76 to 1.90 Å and 1 S at 1.92 to 1.99 Å", "B4, B10 and B16": "1 H at 1.18 Å, 4 B at 1.74 to 1.94 Å and 1 S at 1.93 to 2.00 Å", "B5": "6 B at 1.71 to 1.89 Å", "B12": "1 H at 1.18 Å, 3 B (1 at 1.71, 1 at 1.85 and 1 at 1.92 Å) and 1 S at 1.86 Å", "B13": "6 B at 1.78 to 1.94 Å and 1 S at 1.99 Å", "H1, H2, H4, H5, H6, H7, H8, H9, H10, H11, H12, H14, H15, H16 and H17": "1 B at 1.18 to 1.19 Å", "H3 and H13": "2 B at 1.28 to 1.43 Å (86 to 87° apart)", "S1": "3 B (1 at 1.86, 1 at 1.92 and 1 at 1.93 Å)", "S2": "4 B (2 at 1.99 and 2 at 2.00 Å)"}, "lowest_mixture_of_other_formulas": [{"formula": "B10H14", "space_group": "P2/c", "share_of_atoms": 0.75, "formation_energy_eV_per_atom": -0.088, "structure_is_from": "the Materials Project"}, {"formula": "B6S", "space_group": "Pmna", "share_of_atoms": 0.146, "formation_energy_eV_per_atom": -0.316, "structure_is_from": "our own calculations"}, {"formula": "BHS", "space_group": "Pnnm", "share_of_atoms": 0.104, "formation_energy_eV_per_atom": -0.419, "structure_is_from": "our own calculations"}], "energy_above_that_mixture_meV_per_atom": 43}, "measured": ["Measured at 150 K: a = 6.939 Å, b = 9.732 Å, c = 11.641 Å, α = 100.67°, β = 97.31° and γ = 110.39° (Carr et al., Dalton Transactions, 2006; COD 7007538). The relaxed volume is 3.6% smaller. In the measured cell, the relaxed fractional coordinates put every atom but H within 0.06 Å of its measured place, and every H within 0.21 Å. A measured place of H is often rough, above all where it was found with X-rays, which hardly see H and put it too near the atom that it is bonded to.", "Measured: volume 9.84 Å³/atom (150 K, diffraction)."], "structure": {"cell": {"a": 6.849, "b": 9.621, "c": 11.479, "alpha": 100.58, "beta": 97.32, "gamma": 110.26}, "sites": [["B", "2i", 0.039, 0.1073, 0.2209], ["B", "2i", 0.0666, 0.7564, 0.8133], ["B", "2i", 0.0777, 0.2821, 0.3366], ["B", "2i", 0.1588, 0.6611, 0.6997], ["B", "2i", 0.1795, 0.0687, 0.7795], ["B", "2i", 0.2125, 0.2313, 0.728], ["B", "2i", 0.2193, 0.9509, 0.8665], ["B", "2i", 0.274, 0.0811, 0.6457], ["B", "2i", 0.2934, 0.2663, 0.8844], ["B", "2i", 0.3321, 0.6678, 0.2296], ["B", "2i", 0.3441, 0.8278, 0.8023], ["B", "2i", 0.3611, 0.8142, 0.6538], ["B", "2i", 0.3895, 0.0049, 0.7568], ["B", "2i", 0.4188, 0.6784, 0.082], ["B", "2i", 0.4381, 0.2738, 0.659], ["B", "2i", 0.4442, 0.8603, 0.3314], ["B", "2i", 0.4583, 0.3859, 0.8067], ["H", "2i", 0.0086, 0.6881, 0.8868], ["H", "2i", 0.0597, 0.2561, 0.6935], ["H", "2i", 0.077, 0.133, 0.3365], ["H", "2i", 0.1538, 0.5366, 0.6978], ["H", "2i", 0.19, 0.1063, 0.181], ["H", "2i", 0.1744, 0.0047, 0.5486], ["H", "2i", 0.1575, 0.5862, 0.2292], ["H", "2i", 0.2011, 0.312, 0.9533], ["H", "2i", 0.2528, 0.3756, 0.3722], ["H", "2i", 0.2608, 1.0003, 0.9731], ["H", "2i", 0.2973, 0.6001, -0.0086], ["H", "2i", 0.3473, 0.9034, 0.3978], ["H", "2i", 0.4155, 0.2208, 0.9493], ["H", "2i", 0.4468, 0.3262, 0.573], ["H", "2i", 0.4872, 0.8247, 0.8706], ["H", "2i", 0.4851, 0.517, 0.8195], ["H", "2i", 0.511, 0.8089, 0.615], ["S", "2i", 0.0995, 0.712, 0.5475], ["S", "2i", 0.325, 0.8411, 0.1583]], "relaxed_in": "r²SCAN+rVV10", "before_relaxation": {"source": "a measured one from the Crystallography Open Database", "space_group": "P-1", "cell": {"a": 6.939, "b": 9.732, "c": 11.641, "alpha": 100.67, "beta": 97.31, "gamma": 110.39}, "sites": [["B", "2i", 0.0394, 0.1065, 0.2198], ["B", "2i", 0.0651, 0.7572, 0.8127], ["B", "2i", 0.0801, 0.2811, 0.3355], ["B", "2i", 0.1542, 0.6614, 0.7001], ["B", "2i", 0.1788, 0.0665, 0.7784], ["B", "2i", 0.211, 0.2276, 0.7267], ["B", "2i", 0.2176, 0.9503, 0.8653], ["B", "2i", 0.2727, 0.0786, 0.6459], ["B", "2i", 0.29, 0.2643, 0.882], ["B", "2i", 0.3364, 0.6705, 0.2296], ["B", "2i", 0.3394, 0.8272, 0.8008], ["B", "2i", 0.3543, 0.8128, 0.6536], ["B", "2i", 0.3864, 0.0041, 0.7573], ["B", "2i", 0.4233, 0.6806, 0.0829], ["B", "2i", 0.4367, 0.2702, 0.6594], ["B", "2i", 0.4479, 0.8621, 0.3308], ["B", "2i", 0.4555, 0.3821, 0.8049], ["H", "2i", 0.012, 0.695, 0.8814], ["H", "2i", 0.075, 0.253, 0.695], ["H", "2i", 0.085, 0.134, 0.3308], ["H", "2i", 0.144, 0.554, 0.6989], ["H", "2i", 0.168, 0.1, 0.1817], ["H", "2i", 0.172, 0.011, 0.5577], ["H", "2i", 0.184, 0.6, 0.2281], ["H", "2i", 0.212, 0.307, 0.9413], ["H", "2i", 0.241, 0.367, 0.373], ["H", "2i", 0.261, 0.994, 0.9639], ["H", "2i", 0.315, 0.613, 0.007], ["H", "2i", 0.369, 0.905, 0.39], ["H", "2i", 0.413, 0.228, 0.9432], ["H", "2i", 0.446, 0.313, 0.584], ["H", "2i", 0.465, 0.824, 0.8594], ["H", "2i", 0.474, 0.495, 0.816], ["H", "2i", 0.486, 0.809, 0.6188], ["S", "2i", 0.0945, 0.7136, 0.5498], ["S", "2i", 0.3326, 0.8432, 0.1586]]}}, "notes_on_the_results": {"notes": ["DFT reaches this structure both by itself and after a learned potential has taken the relaxation's first steps. No distortion of lower symmetry was looked for, except any that an order of spins or orbitals brings, so the crystal may be unstable against one.", "Through their 0 to 2 H and 0 to 1 S, B1 to B4 and B6 to B17 each share corners with 0 to 4 B (B–H/S–B 55 to 99°).", "The strongest bonds, judged by their lengths, form separate B₁₇H₁₇S₂ groups, and the shortest contact between those is H–H at 2.26 Å. Between atoms other than H it is S–S at 3.72 Å.", "The formation energy is relative to α-rhombohedral B, H₂ molecules and orthorhombic S₈.", "The relaxed crystal is itself among the listed phases, and the Materials Project or the COD lists a sample in its space group.", "No moments survive from a start with parallel spins.", "The band gap is direct, at the zone-boundary point k = (0, 0.5, 0). Here k is in the reciprocal axes of the conventional cell."]}, "run_times": {"relaxation_and_ground_state": ["The learned potential PET-MAD, first guess at the structure, which DFT may not use (72 atoms): 43 s on 4 vCPUs (AMD EPYC).", "r²SCAN+rVV10 single point, 2 runs (72 atoms, 18 k-points, spin-polarised): 17 to 18 s each on 16 vCPUs (AMD EPYC).", "r²SCAN+rVV10 relaxation, 4 runs (72 atoms): from 14 s (18 k-points, 2 steps) to 53 s (18 k-points, 13 steps) on 16 vCPUs (AMD EPYC), summing to 1.9 min.", "r²SCAN+rVV10 single point with band energies, 2 runs (72 atoms, 18 k-points): 20 s (bands at 38 k-points) and 36 s (bands at 94 k-points) on 16 vCPUs (AMD EPYC).", "Together these used 58 vCPU-minutes."]}}